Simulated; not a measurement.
{"material": "amorphous Si₆₁La₃₉ oxynitride with 17% N", "nominal_atomic_percent": {"La": 14.64, "N": 10.62, "O": 51.84, "Si": 22.9}, "how_its_cells_were_made": "The learned potential PET-MAD-S 1.6 cooled 6 melts of about 100 atoms (starting temperature 3400 to 4200 K) at 75 to 92 K/ps, with its pressure corrected to DFT's, to 45% of their starting temperature, and then to 300 K in a few ps. VASP, in r²SCAN+rVV10 without spin, then relaxed each glass's atoms and volume at 0 K. Springs kept the hot anions from pairing. So fast a quench leaves more disorder than a real glass has, and the composition may really crystallise or unmix.", "cell": "Number 4 of 6. One cell's values scatter about the glass's.", "atoms_in_the_cell": {"La": 15, "N": 11, "O": 52, "Si": 23}, "structure": {"method": "A learned potential's quench, last relaxed in r²SCAN+rVV10 by our DFT code.", "cubic_cell_side_angstrom": 11.171, "positions_angstrom": {"La": [[4.97, 2.4, 1.97], [8.53, 0.45, 10.74], [0.56, 3.19, 7.71], [0.32, 1.64, 1.07], [11.11, 5.48, 1.48], [10.98, 9.31, 3.05], [6.55, 5.86, 1.7], [9.25, 3.66, 4.22], [8.14, 7.31, 5.37], [6.63, 7.28, 9.0], [4.41, 6.79, 5.95], [5.88, 3.33, 9.74], [1.78, 2.66, 4.28], [2.67, 9.06, 10.53], [10.33, 9.84, 7.78]], "N": [[4.65, 1.82, 7.59], [2.5, 8.29, 6.72], [3.88, 6.92, 3.48], [4.88, 4.91, 0.35], [2.33, 5.22, 1.72], [2.15, 1.48, 8.83], [5.33, 9.41, 10.64], [4.88, 4.4, 6.27], [4.18, 4.1, 3.55], [3.46, 3.9, 8.79], [6.4, 2.72, 4.33]], "O": [[7.62, 4.64, 10.91], [7.25, 5.0, 8.36], [7.09, 7.6, 0.23], [8.34, 9.53, 6.39], [9.54, 2.69, 0.15], [4.44, 6.53, 8.53], [8.7, 5.09, 6.1], [7.32, 10.14, 1.25], [7.08, 2.38, 0.81], [2.8, 9.84, 4.48], [3.7, 7.36, 0.82], [5.6, 8.47, 2.15], [3.18, 9.5, 2.06], [8.61, 9.29, 3.57], [10.78, 0.78, 9.88], [6.39, 7.55, 6.6], [2.07, 5.79, 7.63], [8.93, 7.46, 8.07], [9.49, 0.05, 1.94], [6.48, 5.48, 4.28], [9.75, 7.73, 1.55], [1.23, 0.1, 2.88], [10.03, 5.11, 8.38], [11.1, 3.2, 5.54], [8.86, 2.96, 7.71], [3.99, 10.71, 8.88], [0.96, 7.42, 3.37], [0.61, 8.62, 0.39], [1.87, 5.23, 4.38], [10.18, 6.76, 10.42], [0.1, 3.27, 2.68], [3.97, 2.23, 10.91], [2.65, 11.13, 6.64], [6.36, 9.86, 8.2], [2.52, 6.02, 10.28], [2.49, 3.03, 6.41], [0.29, 6.71, 5.95], [8.53, 1.52, 5.45], [0.31, 7.51, 8.35], [9.46, 9.35, 10.34], [10.6, 1.05, 7.15], [0.44, 9.76, 5.73], [1.83, 0.08, 11.11], [1.41, 3.21, 10.66], [8.6, 4.38, 2.04], [3.64, 0.88, 3.1], [1.2, 10.09, 8.87], [6.39, 0.14, 5.86], [7.22, 0.43, 3.38], [8.2, 0.43, 7.84], [6.34, 0.74, 9.89], [10.34, 5.73, 3.83]], "Si": [[8.59, 4.6, 7.61], [10.22, 8.25, 0.09], [2.76, 10.72, 3.12], [8.27, 3.52, 0.68], [1.15, 0.33, 9.65], [7.23, 10.51, 6.98], [3.19, 5.57, 8.85], [3.42, 0.73, 7.86], [6.32, 8.94, 0.72], [5.53, 4.14, 4.7], [2.06, 9.75, 5.96], [2.77, 2.71, 9.94], [5.52, 10.59, 9.47], [3.41, 5.7, 0.51], [0.58, 6.27, 4.41], [3.97, 3.27, 7.11], [1.36, 7.18, 7.11], [8.17, 10.52, 2.63], [3.13, 5.41, 3.21], [6.98, 1.25, 4.78], [4.0, 8.06, 2.29], [10.12, 6.69, 8.8], [9.1, 1.52, 6.98]]}}, "density": {"method": "The volume that VASP's r²SCAN+rVV10 gave after the learned potential's quench.", "known_error": "It was 4% from the measured density (root mean square) in 45 oxide glasses and dense films.", "g_per_cm3": 4.43}, "thermal_conductivity": {"method": "Calculated by the harmonic theory of Allen and Feldman, in r²SCAN+rVV10 without spin, by our plane-wave PAW DFT code. That relaxed the cell's atoms again at its volume, to 0.003 eV/Å, and found its force constants by perturbation theory, at 500 eV and Γ. They were interpolated to 4×4×4 wavevectors, with the long-ranged forces of the Born charges. A mode's diffusivity sums its couplings to the others by the heat flux, and we gave that sum's delta function a Gaussian's standard deviation of 1.3 meV, which is four spacings of the lower half of the modes. The modes have Bose–Einstein statistics, and the structure is frozen at every temperature. Anharmonicity, the long free paths of sound waves, any electrons' heat and a film's interfaces are left out.", "known_error": "It usually reads low, and it failed its check on films. For about 55 bulk oxide glasses at room temperature, it gave a median 0.8 of the measured value, and 0.65 to 1.1 for eight in ten. About a quarter of those were measured as diffusivities, which we multiplied by our own heat capacities. For 19 oxide and nitride films the median was 0.8 too, but that range was 0.5 to 1.6, and it predicted the changes between one laboratory's films no better than assuming none. In–Zn and In–Ga–Zn oxides read 0.45 to 0.75, and no oxide of Hf or Zr could be checked. Other temperatures are nearly unchecked, and the cold values can be much lower still, as Si₃N₄'s was at 100 K.", "at_300_k_w_per_m_k": 0.694, "along_x_y_and_z_at_300_k_w_per_m_k": [0.617, 0.709, 0.756], "by_temperature_w_per_m_k": {"100 K": 0.354, "150 K": 0.485, "200 K": 0.578, "250 K": 0.645, "300 K": 0.694, "400 K": 0.76, "500 K": 0.8, "600 K": 0.826}}, "dielectric_response": {"method": "Perturbation theory in r²SCAN+rVV10 by our DFT code, on a shifted 2×2×2 mesh, with the ions' part from the harmonic modes at Γ. One soft mode can dominate that part in a cell.", "known_error": "These weren't themselves checked against measurements. In 356 oxide cells both constants were a median 2% above those of a method in VASP, whose static constant erred by about 25% against measured oxides. That one was 1.6 to 1.8 times too high for five of nine films with much La or Zr, and only 0.4 to 0.6 of the four highest measured constants, those of Nb₂O₅, SrTa₂O₆, LaLuO₃ and a bismuth borate.", "electronic_dielectric_constant": 3.47, "static_dielectric_constant": 14.7, "mean_born_charges_e": {"La": 4.02, "N": -2.38, "O": -2.07, "Si": 3.2}}, "run_times": ["r²SCAN+rVV10 relaxation, perturbation theory with a field and Allen–Feldman sums in our DFT code (101 atoms): 572 s on 16 vCPUs (AMD EPYC)."]}